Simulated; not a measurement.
{"formula": "Pd3GaSn", "space_group": "P2_1/m", "property": "electric field gradients and quadrupole couplings", "method": {"name": "r²SCAN", "program": "our DFT code", "known_error": "In our tests on 74 crystals, 83 quadrupole couplings of various elements lay typically 10% from the measured ones, and within 25% four times in five, though small ones can be far off."}, "notes": ["The gradients are for atoms at rest. Vzz is the tensor's principal value of largest size. A coupling is the size of eQVzz/h, for the isotope's tabulated quadrupole moment Q (Stone, IAEA, INDC(NDS)-0833, 2021). A site's number counts its element's sites in the structure's order.", "Spin–orbit coupling is left out, which can move the gradients at and beside Sn. In our tests it moved some heavy elements' by next to nothing, and Bi's in Bi₂Se₃ by over half."], "caution": "Some of these results are doubtful; see the notes after them.", "structure": {"cell": {"a": 7.221, "b": 3.119, "c": 7.511, "beta": 105.09}, "sites": [["Pd", "2e", 0.1603, 0.25, 0.0978], ["Pd", "2e", 0.1955, 0.25, 0.4902], ["Pd", "2e", 0.6601, 0.25, 0.1408], ["Ga", "2e", 1.0401, 0.25, 0.7488], ["Sn", "2e", 0.5652, 0.25, 0.7033]], "relaxed_in": "r²SCAN", "starting_structure": "a calculated one from the Alexandria database"}, "values": {"sites": {"Pd1": {"Vzz_1e21_V_per_m2": -1.94, "asymmetry": 0.6, "isotope": "105Pd", "quadrupole_coupling_size_MHz": 31.0, "highest_NQR_line_MHz": 8.77}, "Pd2": {"Vzz_1e21_V_per_m2": 2.75, "asymmetry": 0.66, "isotope": "105Pd", "quadrupole_coupling_size_MHz": 43.9, "highest_NQR_line_MHz": 12.3}, "Pd3": {"Vzz_1e21_V_per_m2": 4.28, "asymmetry": 0.17, "isotope": "105Pd", "quadrupole_coupling_size_MHz": 68.3, "highest_NQR_line_MHz": 20.4}, "Ga": {"Vzz_1e21_V_per_m2": -5.09, "asymmetry": 0.95, "Vzz_axis": "along c", "isotope": "69Ga", "quadrupole_coupling_size_MHz": 21.0, "highest_NQR_line_MHz": 12.0}, "Sn": {"Vzz_1e21_V_per_m2": -12.3, "asymmetry": 0.1}}}, "ground_state": {"method": "r²SCAN", "program": "our DFT code", "energy_above_hull_meV_per_atom": 80, "magnetic_order": "none"}, "notes_on_the_results": {"notes": ["By Löwdin's projections, Ga's p orbital along the axis of Vzz holds 0.80 electrons, and the two across it 0.70 each on average. These counts move charge from anions to cations, so they compare only between sites with like neighbours, and to about 0.03 electron. In our tests an imbalance of under 0.2 electron followed the gradient poorly.", "The gradient at Pd1, Pd2 and Pd3 is what is left of large parts that cancel. In our repeats of gradients over 0.3 × 10²¹ V/m² that passed our other checks, our DFT code's and VASP's sizes differed by over a quarter at 3 of 36 sites of Pd and 12 of 55 of Pt.", "At Pd1, Pd2, Pd3 and Sn, a coarser mesh of k-points may change the gradient by up to a quarter, or by 0.04 × 10²¹ V/m² where it is small.", "Where the asymmetry is near 1, Vzz's sign and axis say little.", "The remaining notes are on the crystal's structure and ground state.", "The crystal's relaxation moved far from the starting structure."]}, "run_times": {"this_property": ["Our DFT code, r²SCAN single point with electric field gradients, 2 runs (10 atoms): 37 s (1,080 k-points) and 75 s (2,340 k-points) on 16 vCPUs (Intel Xeon).", "Our DFT code, r²SCAN single point (10 atoms, 528 k-points): 26 s on 16 vCPUs (Intel Xeon).", "Together these used 37 vCPU-minutes."]}}